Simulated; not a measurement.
{"formula": "SrPtRhO6", "space_group": "P312", "property": "Bader charges", "method": {"name": "r²SCAN, with Bader's analysis of the density", "program": "our DFT code", "known_error": "In our tests on over 100 crystals, our DFT code's and VASP's mean charges of an element differed by 0.01 e in the median, and by about 0.3 e at most, in perchlorates, where our DFT code's match a calculation with all the electrons."}, "notes": ["A Bader charge is not an oxidation state: in a salt it's usually smaller, and in an alloy it also counts how the atoms share the space.", "Our own script averages the atoms' charges, and gives any maximum of the density on a bond between two like atoms of a non-metal or metalloid to those atoms.", "The values leave out spin–orbit coupling.", "The remaining notes are on the crystal's structure and ground state.", "The ground state's two gaps alone don't show whether spin–orbit coupling has inverted the bands.", "The magnetic orders were compared without spin–orbit coupling, which is strong on Rh, and can change which is lowest.", "r²SCAN can choose the wrong magnetic order, or give one to a crystal that really has none."], "caution": "The crystal's structure or ground state is in some doubt; see the notes after the results.", "structure": {"cell": {"a": 5.207, "c": 5.342}, "sites": [["Sr", "1a", 0, 0, 0], ["Pt", "1d", "1/3", "2/3", 0.5], ["Rh", "1f", "2/3", "1/3", 0.5], ["O", "6l", 0.3732, 0.004, 0.3004]], "relaxed_in": "r²SCAN", "starting_structure": "a calculated one from the Alexandria database"}, "values": {"mean_charges_e": {"Sr": 1.71, "Pt": 1.81, "Rh": 1.85, "O": -0.9}, "mean_basin_volumes_Å3": {"Sr": 17.7, "Pt": 12.1, "Rh": 10.3, "O": 14.2}}, "ground_state": {"method": "r²SCAN", "program": "our DFT code", "energy_above_hull_meV_per_atom": 47, "magnetic_order": "antiferromagnetic"}, "notes_on_the_results": {"notes": ["The remaining notes are on the crystal's structure and ground state.", "Without a U, the gap in r²SCAN of a compound with moments on an open d shell can be several times too narrow."]}, "run_times": {"this_property": ["Our DFT code, r²SCAN single point with Bader charges (18 atoms, 500 k-points, spin-polarised): 25 s on 16 vCPUs (AMD EPYC)."]}}